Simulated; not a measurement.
{"formula": "TlInSnBr6", "space_group": "P312", "property": "orbital make-up of the electronic states", "method": {"name": "r²SCAN+rVV10, with Löwdin's projections of the states", "program": "our DFT code", "known_error": "In our tests on 61 crystals, our DFT code and VASP agreed within 0.05 eV on a centre and 1 point on a share nine times in ten, but another choice of orbitals often changes a share by 10 to 60% of itself, and typically moves a centre by 0.1 eV, or by 0.3 for an early metal's d and 0.7 for a metal's p."}, "notes": ["Our DFT code projects the states on free atoms' orbitals, made orthogonal by Löwdin's method, and our own script averages over energy, so counts and shares are approximate.", "A shell's centre is the mean energy of the middle 80% of its filled states, over all its element's atoms, and its marks are the means around their 10% and 90% points. Its count includes its share of the bonds, so a formally empty shell has one too.", "Energies are from the valence-band top, and states are counted down to −17 eV. A shell may have gaps between its marks, so its centre is a mean and needn't be a level. Weight in a distant band can pull a mark far out, and the centre too.", "The shares of the highest filled and the lowest empty state are means over any states that are degenerate with them. Those within 0.3 eV can differ, since a flatter band nearby can outweigh that state.", "The rest of the states lies in shells that aren't named, such as most elements' outer s, or in no orbital, as between the atoms.", "These states are calculated without spin–orbit coupling, which would split Br 4p, In 5p, Sn 5p and Tl 6p.", "The remaining notes are on the crystal's structure and ground state.", "Without spin–orbit coupling, the gap in r²SCAN+rVV10 of a halide of Tl or Pb is typically about 10% too narrow.", "With spin–orbit coupling a gap in r²SCAN+rVV10 is usually too narrow, so it needn't be nearer the real one than the gap without."], "values": {"filled_shells": {"Tl 6s": {"electrons_per_atom": 2.0, "centre_eV": -3.78, "lower_mark_eV": -5.3, "upper_mark_eV": -0.9}, "Tl 6p": {"electrons_per_atom": 0.8, "centre_eV": null, "lower_mark_eV": null, "upper_mark_eV": -1.7}, "In 5s": {"electrons_per_atom": 0.9, "centre_eV": -6.5, "lower_mark_eV": -14.2, "upper_mark_eV": -5.1}, "In 5p": {"electrons_per_atom": 1.5, "centre_eV": null, "lower_mark_eV": null, "upper_mark_eV": -2.9}, "Sn 5s": {"electrons_per_atom": 2.0, "centre_eV": -4.78, "lower_mark_eV": -6.7, "upper_mark_eV": -0.1}, "Sn 5p": {"electrons_per_atom": 1.4, "centre_eV": null, "lower_mark_eV": null, "upper_mark_eV": -2.2}, "Br 4p": {"electrons_per_atom": 5.3, "centre_eV": -2.24, "lower_mark_eV": -4.3, "upper_mark_eV": -1.1}}, "shares_within_0.3_eV_of_the_valence_band_top_percent": {"Br 4p": 68, "Sn 5s": 27, "Tl 6s": 2, "Tl 6p": 1, "the rest": 1}, "shares_within_0.3_eV_of_the_conduction_band_bottom_percent": {"In 5s": 43, "Br 4p": 35, "Tl 6p": 13, "the rest": 8}, "shares_of_the_highest_filled_state_percent": {"Br 4p": 66, "Sn 5s": 24, "Tl 6s": 8, "In 5s": 1, "the rest": 1}, "shares_of_the_lowest_empty_state_percent": {"In 5s": 41, "Br 4p": 32, "Tl 6p": 17, "the rest": 9}}, "structure": {"cell": {"a": 7.356, "c": 6.828}, "sites": [["Tl", "1a", 0, 0, 0], ["In", "1d", "1/3", "2/3", 0.5], ["Sn", "1f", "2/3", "1/3", 0.5], ["Br", "6l", 0.029, 0.381, 0.2663]], "relaxed_in": "r²SCAN+rVV10", "starting_structure": "a calculated one from the Alexandria database"}, "ground_state": {"method": "r²SCAN+rVV10", "program": "our DFT code", "energy_above_hull_meV_per_atom": 53, "magnetic_order": "none"}, "notes_on_the_results": {"notes": ["Part of Tl 6p lies far down, among the s bands, which pull its lower mark down to −14.7 eV, and can pull its centre too, which comes out at −4.60 eV, so neither is given as a value.", "Part of In 5p lies far down, among the s bands, which pull its lower mark down to −14.6 eV, and can pull its centre too, which comes out at −7.08 eV, so neither is given as a value.", "Part of Sn 5p lies far down, among the s bands, which pull its lower mark down to −13.5 eV, and can pull its centre too, which comes out at −3.97 eV, so neither is given as a value."]}, "run_times": {"this_property": ["Our DFT code, r²SCAN+rVV10 single point with density of states (9 atoms, 4×4×4 k-mesh, 648-point k-mesh for the density of states): 25 s on 16 vCPUs (Intel Xeon)."]}}